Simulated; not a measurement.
{"material": "amorphous Si₅₇B₄₃ at 2.336 g/cm³", "family": "covalent amorphous films", "design": {"base": "Si", "second": "B", "second_percent": 43, "third": null, "third_percent": 0, "fourth": null, "fourth_percent": 0, "packing": 99}, "nominal_atomic_percent": {"B": 43.0, "Si": 57.0}, "method": "One cell of this glass, which learned potentials quenched from the melt and DFT then relaxed. One cell's values scatter about the glass's. Springs hindered gas molecules from forming while it was hot, and where there is Si they also hinder any O from bonding to C or H. The density is an input. So fast a quench leaves far more dangling bonds than a real film has, and the composition may really crystallise or unmix. VASP then calculated the cells in r²SCAN+rVV10 at one k-point, without spin. A cell counts as relaxed if no force is over 0.15 eV/Å. A learned potential proposes how the ions follow a strain or a field, and directions in which it slides are pinned. That can leave one cell's modulus a fifth too high. The moduli are Voigt's averages, an upper bound. Neighbours are counted within 0.4 Å of the sum of their covalent radii but not across four-membered rings, and their means are over the atoms other than hydrogen. The mean bond length averages each kind of bond's median, and leaves out bonds to hydrogen. The formation energy is from the elements' crystals and molecules, whose runs had their own cutoff and k-meshes, with no correction. The electrons' responses are plain r²SCAN's. The spectrum is of independent electrons on a finer mesh, with the empty bands raised by HSE06's shift. The index is at 633 nm, from ε∞ in a finite field, with that spectrum's dispersion. A defect's absorption can pull a cell's index below √ε∞.", "check_against_measurements": {"summary": "Against measurements on deposited films, at their measured densities, this method's mean error, and its root-mean-square error in a change, were: Young's modulus 15% high and 31% (9 cases, and 4 with no value); index 31% high and 76% (10 cases, and 7 with no value); dielectric constant κ 4% low and 23% (13 cases, and 1 with no value). Over amorphous materials of all sorts, they were 1% high and 2% for 50 bond lengths, and 1% high and 13% for 53 coordination numbers. The index did no better than predicting no change. No formation energy or thermal conductivity was compared.", "properties": {"Young's modulus": {"bar": "missed, with an error in a change of 31%, against a bar of 22% and 143% for predicting no change", "least_change_taken_as_resolved": "37%"}, "dielectric constant κ": {"bar": "missed, with an error in a change of 23%, against a bar of 15% and 40% for predicting no change", "least_change_taken_as_resolved": "27%"}, "mean bond length": {"bar": "missed, with an error in a change of 2.7% among films, against a bar of 2% and 22% for predicting no change", "least_change_taken_as_resolved": "4%"}, "mean coordination number": {"bar": "missed, with an error in a change of 13% (15% among films), against a bar of 10% and 69% for predicting no change", "least_change_taken_as_resolved": "17%"}}, "failed": {"refractive index": "an error in a change of 76%, against a bar of 3.5% and 18% for predicting no change"}}, "atoms_in_the_cell": {"B": 42, "Si": 56}, "density_g_per_cm3": 2.336, "youngs_modulus_gpa": 149.387, "mean_coordination": 4.612, "mean_bond_length_angstrom": 2.094, "formation_energy_ev_per_atom": 0.299, "pressure_gpa": -3.789, "bulk_modulus_gpa": 93.47, "shear_modulus_gpa": 60.548, "hse06_gap_between_levels_at_gamma_ev": 0.331, "failures": ["It gave no response to a field. Its gap in r²SCAN is under 0.25 eV, which is too narrow for a finite field."], "structure_from_the_learned_potential": {"cubic_cell_side_angstrom": 11.294, "positions_angstrom": {"B": [[0.459, 4.35, 4.566], [8.238, 3.326, 2.304], [5.158, 5.49, 4.079], [2.088, 4.136, 4.705], [9.588, 7.043, 3.321], [9.479, 8.794, 0.809], [4.038, 9.547, 4.74], [9.041, 7.661, 9.517], [2.426, 6.995, 6.234], [8.939, 6.025, 10.161], [8.004, 2.48, 5.112], [2.797, 10.304, 5.451], [9.326, 7.104, 1.592], [7.611, 7.179, 10.477], [7.842, 7.849, 0.847], [4.328, 0.527, 10.685], [8.833, 3.691, 3.933], [0.715, 6.998, 5.958], [10.487, 6.87, 10.171], [1.642, 5.462, 1.851], [4.888, 2.145, 10.807], [4.571, 9.034, 0.569], [10.67, 3.144, 3.902], [10.711, 7.557, 0.511], [8.37, 8.819, 10.694], [0.102, 5.297, 6.096], [1.212, 1.609, 6.06], [8.224, 6.082, 0.472], [9.981, 5.954, 0.331], [1.64, 5.431, 3.575], [7.252, 2.851, 3.674], [1.831, 7.078, 4.532], [1.356, 2.638, 4.535], [5.105, 10.103, 10.647], [9.975, 3.211, 2.317], [4.339, 8.501, 10.141], [10.185, 8.599, 10.46], [9.645, 2.521, 5.186], [6.519, 2.803, 10.722], [1.288, 5.999, 7.246], [4.32, 10.736, 0.725], [1.612, 11.21, 6.206]], "Si": [[11.164, 1.188, 4.623], [6.513, 7.646, 7.261], [5.717, 7.081, 9.456], [6.784, 2.121, 6.715], [2.997, 0.754, 9.069], [7.67, 11.265, 6.636], [11.22, 4.503, 1.051], [11.204, 6.309, 4.208], [1.363, 7.304, 0.965], [0.555, 9.51, 9.668], [8.519, 5.707, 4.486], [6.645, 3.47, 8.737], [2.241, 1.501, 2.983], [2.199, 8.942, 3.771], [3.509, 8.695, 6.606], [6.408, 9.931, 7.989], [3.98, 0.332, 4.241], [4.682, 2.01, 5.728], [7.64, 10.3, 4.478], [6.389, 6.741, 5.0], [2.666, 9.313, 1.48], [0.071, 10.261, 3.759], [2.804, 2.249, 7.118], [9.54, 8.845, 4.282], [4.118, 9.942, 8.578], [4.731, 4.962, 8.719], [2.879, 4.788, 7.023], [8.727, 4.6, 8.746], [10.656, 3.301, 8.95], [5.121, 0.644, 2.123], [0.317, 10.167, 7.411], [5.421, 5.743, 2.039], [1.315, 11.261, 1.258], [0.94, 6.25, 9.243], [9.449, 5.448, 6.655], [2.33, 7.979, 10.163], [5.957, 8.068, 1.704], [5.362, 3.509, 4.001], [7.121, 4.358, 0.901], [3.544, 3.726, 10.394], [10.015, 1.223, 9.743], [3.369, 5.681, 4.779], [7.322, 0.893, 3.04], [10.75, 2.264, 6.865], [0.949, 0.432, 10.297], [9.761, 0.252, 7.629], [4.044, 2.75, 2.141], [10.611, 8.417, 6.32], [1.136, 4.103, 10.268], [9.117, 1.291, 1.594], [8.844, 7.554, 7.567], [7.111, 10.348, 10.221], [3.433, 4.843, 1.155], [5.829, 8.824, 3.985], [10.335, 10.532, 1.647], [7.892, 1.241, 10.855]]}}, "structure_relaxed_by_dft": {"cubic_cell_side_angstrom": 11.294, "positions_angstrom": {"B": [[0.463, 4.287, 4.578], [8.202, 3.449, 2.278], [5.1, 5.436, 3.993], [2.106, 4.05, 4.635], [9.606, 6.992, 3.313], [9.45, 8.803, 0.838], [3.997, 9.429, 4.632], [8.946, 7.768, 9.495], [2.454, 6.94, 6.226], [8.872, 6.099, 10.12], [8.025, 2.29, 5.006], [2.847, 10.187, 5.468], [9.296, 7.106, 1.578], [7.548, 7.256, 10.481], [7.82, 7.886, 0.866], [4.478, 0.647, 10.638], [8.84, 3.662, 3.94], [0.727, 6.953, 5.947], [10.41, 6.948, 10.123], [1.547, 5.41, 1.839], [4.753, 2.286, 11.036], [4.57, 9.176, 0.607], [10.601, 3.244, 3.887], [10.666, 7.574, 0.483], [8.315, 8.896, 10.748], [0.111, 5.285, 6.146], [1.29, 1.506, 6.096], [8.178, 6.132, 0.456], [9.925, 5.98, 0.284], [1.633, 5.36, 3.571], [7.217, 2.956, 3.683], [1.829, 6.99, 4.511], [1.669, 2.466, 4.617], [4.847, 10.198, 10.514], [9.919, 3.252, 2.294], [4.252, 8.589, 10.122], [10.124, 8.67, 10.459], [9.665, 2.432, 5.132], [6.469, 2.889, 10.759], [1.31, 5.994, 7.268], [5.318, 10.883, 0.575], [1.603, 11.066, 6.183]], "Si": [[0.022, 1.229, 4.552], [6.219, 7.704, 7.182], [5.667, 7.169, 9.475], [6.778, 2.093, 6.703], [3.081, 0.76, 9.061], [7.683, 11.204, 6.734], [11.134, 4.506, 1.011], [11.209, 6.225, 4.188], [1.287, 7.243, 1.031], [0.497, 9.586, 9.696], [8.496, 5.678, 4.487], [6.621, 3.511, 8.757], [2.363, 1.4, 2.871], [2.148, 8.812, 3.703], [3.81, 8.472, 6.578], [6.295, 10.125, 8.207], [4.039, 0.23, 4.183], [4.694, 1.957, 5.658], [7.601, 10.173, 4.603], [6.36, 6.594, 4.978], [2.69, 9.224, 1.405], [0.102, 10.191, 3.895], [2.856, 2.293, 7.096], [9.516, 8.77, 4.307], [3.952, 9.932, 8.439], [4.723, 5.038, 8.696], [2.942, 4.785, 7.042], [8.685, 4.653, 8.728], [10.628, 3.328, 8.898], [5.464, 0.654, 2.272], [0.275, 10.129, 7.417], [5.33, 5.794, 2.008], [1.334, 11.179, 1.249], [0.863, 6.268, 9.267], [9.43, 5.513, 6.658], [2.261, 8.095, 10.244], [5.935, 8.085, 1.673], [5.298, 3.459, 3.908], [7.054, 4.442, 0.9], [3.503, 3.823, 10.347], [9.992, 1.271, 9.785], [3.357, 5.609, 4.736], [7.588, 0.874, 3.328], [10.758, 2.186, 6.855], [0.988, 0.484, 10.328], [9.753, 0.225, 7.71], [4.142, 2.636, 1.884], [10.599, 8.334, 6.359], [1.091, 4.126, 10.248], [9.189, 1.305, 1.707], [8.643, 7.634, 7.512], [7.123, 10.527, 10.435], [3.364, 4.913, 1.12], [5.825, 8.72, 3.966], [10.353, 10.509, 1.735], [7.924, 1.399, 10.991]]}}, "run_times": ["melt and quenches on learned NEPs in LAMMPS, and an anneal on PET-MAD-S 1.6, 6 runs (98 to 102 atoms): 2,373 to 3,679 s each on 4 vCPUs (Intel Xeon).", "r²SCAN+rVV10 relaxation in VASP, 6 runs (98 to 102 atoms): 322 to 1,120 s each on 16 vCPUs (AMD EPYC, Intel Xeon).", "a step, with no result, 4 runs: 46 to 5,158 s each on 16 vCPUs (AMD EPYC, Intel Xeon).", "r²SCAN+rVV10 elastic constants in VASP, 6 runs (98 to 102 atoms): 464 to 851 s each on 16 vCPUs (AMD EPYC, Intel Xeon).", "HSE06 levels in VASP, 4 runs (98 to 102 atoms): 72 to 118 s each on 16 vCPUs (AMD EPYC).", "r²SCAN optical spectrum in VASP, 4 runs (98 to 102 atoms): 260 to 449 s each on 16 vCPUs (AMD EPYC)."]}